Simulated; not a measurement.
{"formula": "LiAc4CuO8", "space_group": "Cmmm", "property": "band gap", "method": {"name": "HSE06, without phonons or spin–orbit coupling, but for the values that name the coupling", "program": "dft", "known_error": "In our one test on a compound with trivalent Cu, Ag or Au, the mixed-valent AgO, HSE06's gap was a few tenths of an eV narrower than the measured one, though it often overstates other metals' gaps between d levels."}, "notes": ["If this gap lies between the filled and the empty d levels of Cu, HSE06 may overstate it, since in pyrite it sets such levels over 1 eV farther apart than GW does (Zhang and Jiang, 2021, Front. Chem. 9, 747972).", "HSE06's band edges were sought on its k-mesh, at points where the ground state's bands lie at or near their edges, and where its own levels pointed to a narrower gap. So a place that symmetry doesn't fix is usually taken from those bands, and is only rough.", "The change that spin–orbit coupling makes to the gap is from HSE06 made self-consistent with it.", "Coordinates of k are in the reciprocal axes of the conventional cell."], "values": {"band_gap_eV": 1.6, "gap_type": "indirect", "valence_top_at": "near k = (0, 0, 0.44)", "conduction_bottom_at": "zone-boundary point k = (0.5, 0.5, 0.5)", "least_direct_gap_eV": 1.96, "least_direct_gap_at": "near k = (0.57, 0, 0.45)", "band_gap_with_spin_orbit_eV": 1.57, "least_direct_gap_with_spin_orbit_eV": 1.86}, "structure": {"cell": {"a": 5.838, "b": 13.05, "c": 5.84}, "sites": [["Li", "2a", 0, 0, 0], ["Cu", "2c", 0.5, 0, 0.5], ["Ac", "4i", 0, 0.3536, 0], ["Ac", "4j", 0, 0.1473, 0.5], ["O", "8m", 0.25, 0.25, 0.2485], ["O", "8o", 0.2707, 0, 0.2711]], "relaxed_in": "r²SCAN", "starting_structure": "a guess, made by putting other elements into another crystal's structure, and relaxing or resizing it with learned potentials"}, "ground_state": {"method": "r²SCAN", "program": "dft", "energy_above_hull_meV_per_atom": 14, "band_gap_eV": 0.53, "band_gap_with_spin_orbit_eV": 0.51, "magnetic_order": "none"}, "notes_on_the_results": {"notes": ["In hindsight, the test on AgO probably shows no error of HSE06's."]}, "run_times": {"this_property": ["HSE06 single point with band energies (14 atoms, 72 k-points, bands at 8 k-points): 54 s on 32 vCPUs (Intel Xeon).", "HSE06 single point with band energies (14 atoms, 3×3×3 k-mesh, bands at 4 k-points): 13 s on 16 vCPUs (AMD EPYC).", "HSE06+SOC single point with band energies (14 atoms, 3×3×3 k-mesh, bands at 4 k-points): 1.8 h on 32 vCPUs (Intel Xeon).", "Together these used 57 vCPU-hours."]}}